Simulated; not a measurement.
{"formula": "CoIr3", "space_group": "P4/mmm", "property": "magnetic ground state among collinear orders", "method": {"name": "r²SCAN", "program": "dft", "known_error": "On metals of V to Ni other than oxides and halides in our tests, it told rightly whether a magnet has a net moment or is an antiferromagnet in 82 of 96, made strong magnets' net moments 14% too large on average, and gave moments to 13 of 22 that have no magnetic order. Its competing phases and elements may have used any of our builds. Put on one zero, their energies agreed within 0.13 meV per atom in nine of ten, but about one magnetic run in fifty ended in another state."}, "notes": ["The moments are spins alone, and a site's is that within a sphere whose radius is about 0.4 of its atom's shortest bond.", "A label such as Ir1 counts that element's sites, in the structure's order.", "The values with spin–orbit coupling rest on a further run, with no atom moved and the spins started along c. All the others leave it out.", "Moments that are too large can reverse the polarisation's sign, as they do in iron.", "r²SCAN puts the magnetic metals Cr, Fe and Co too low in energy beside many of their compounds, so one that has been made can seem unstable, most of all where that element is among its competing phases.", "In our tests r²SCAN made most magnetic metals' net moments too large, a few by over half. A weak moment can be several times too large, and even a large one may not be real."], "caution": "Some of these results are doubtful; see the notes after them.", "structure": {"cell": {"a": 2.698, "c": 7.382}, "sites": [["Co", "1a", 0, 0, 0], ["Ir", "1b", 0, 0, 0.5], ["Ir", "2h", 0.5, 0.5, 0.2401]], "relaxed_in": "r²SCAN", "starting_structure": "a calculated one from the Alexandria database"}, "values": {"magnetic_order": "ferromagnetic", "kind_of_order_is_decided_in_this_method": true, "net_moment_μB_per_formula_unit": 2.03, "magnetisation_T": 0.44, "site_moments_μB": {"Co": 1.91, "Ir1": -0.17, "Ir2": 0.19}, "spin_polarisation_at_fermi_level_percent": -26, "with_spin_orbit": {"sizes_of_spin_moments_μB": {"Co": 1.9, "Ir": 0.18}, "net_spin_moment_μB_per_formula_unit": 2.03}, "without_it_on_the_same_k_points": {"sizes_of_spin_moments_μB": {"Co": 1.92, "Ir": 0.19}, "net_spin_moment_μB_per_formula_unit": 2.03}, "list_of_orders": [{"order": "parallel spins", "energy_meV_per_magnetic_atom": 0}, {"order": "spins opposed in none of the Co–Co pairs at 2.70 Å and half at 7.38 Å", "energy_meV_per_magnetic_atom": 15.6}, {"order": "spins opposed in none of the Co–Co pairs at 2.70 Å and all at 7.38 Å", "energy_meV_per_magnetic_atom": 33}, {"order": "spins opposed in 1/4 of the Co–Co pairs at 2.70 Å and none at 7.38 Å", "energy_meV_per_magnetic_atom": 80}, {"order": "spins opposed in all of the Co–Co pairs at 2.70 Å and none at 7.38 Å", "energy_meV_per_magnetic_atom": 154}]}, "ground_state": {"method": "r²SCAN", "program": "dft", "energy_above_hull_meV_per_atom": 30}, "notes_on_the_results": {"notes": ["By their coarse meshes of k-points, the list's energies can be several meV off.", "The polarisation is averaged over about 0.1 eV, and is negative since it favours the minority spin.", "Another structure of this formula, one built by analogy with a form of NiIr₃, in space group I4/mmm, lies 27 meV per atom below the crystal.", "This is the lowest state found from 11 collinear starts. The list's distances and energies, per Co, are from rougher runs with fewer k-points, on the structure relaxed from parallel spins. With the two compared states relaxed and with the full k-points, the best other state of short period (spins opposed in none of the pairs at 2.70 Å and all at 7.38 Å) lies 39 meV per Co higher. An order that turns over less often, as with two layers up and two down, or unevenly, as with one spin in four, lies closer to parallel spins, at +17.2 meV per Co with the full k-points, but isn't counted as the best other state. The list leaves out further states, from +83 up."]}}